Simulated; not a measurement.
{"molecule": "ZrCl3(hmds)", "what": "The cross section and rate for the ionisation of (bis(trimethylsilyl)amido)trichlorozirconium by electrons, with its polarisability, in the gas", "formula": "C6H18Cl3NSi2Zr", "ligands": {"hmds": "bis(trimethylsilyl)amido"}, "about": "Each species is calculated as one molecule in vacuum, in its lowest form found. Molecules are chosen to fill series, and some have never been made.", "series": ["The ions of MCl3(hmds), in the gas", "The ions of ZrCl3X, in the gas"], "method": {"structure": "The lowest form found of the neutral, a singlet, from starts that the learned potential OrbMol-v2 proposed. It was relaxed in ωB97X-D3(BJ), in PySCF.", "cross_section": "The binary-encounter-Bethe (BEB) model of Kim and Rudd (Phys. Rev. A 50, 3954), a formula with no fitted constant, on the binding and kinetic energies of Hartree–Fock orbitals from PySCF 2.15.1. Those are in def2-TZVP. The level with the largest share (96%) of the orbital that ωB97X-D3(BJ)'s ion lacks is moved to ωB97M-V's vertical ionisation energy, as is any that lies above that, and the others keep Hartree–Fock's energies, which are often too deep. The rates depend strongly on those levels, so they're rougher than the peak. It's the total over all the ions that a collision gives, but leaves out excitation followed by autoionisation. Orbitals of like energies are listed together. Atoms beyond Ne have that basis uncontracted, and SBKJC core potentials, after Huo and Kim (Chem. Phys. Lett. 319, 576). Ionisation from those cores is left out.", "on_G₀W₀'s_levels": "The same sum, on ωB97X-D3(BJ)'s orbitals in that basis, with their binding energies from PySCF's G₀W₀ (density-fitted, by analytic continuation), and with no level moved. Each estimates a band of the photoelectron spectrum, without spin–orbit coupling, though beyond about 20 eV a real band often breaks up into satellites. Levels that DFT puts deeper than 40 eV only keep DFT's energies, and are marked so. A level's make-up is Löwdin's, in the free atoms' orbitals.", "dipole_and_polarisability": "ωB97M-V without its VV10 term, in PySCF, with all electrons in x2c-TZVPPall and diffuse functions. The polarisability is the electronic part alone, from the dipole in small static fields."}, "checks_against_measurements": ["On 1 measured peak cross section of a transition metal's compound, BEB on Hartree–Fock's levels is off by 0.30 Å² (2.0%), but that is too few to judge. BEB on G₀W₀'s levels is off by 9.7%.", "The rates, and the cross sections away from the peak, aren't checked.", "On 23 measured first photoelectron bands of transition metals' compounds (mostly closed shells), G₀W₀ is off by a mean of 0.25 eV (2.6%) and at most 0.7 eV, which passes the limit of 5% that was set beforehand. Their deeper levels aren't checked.", "On 16 measured polarisabilities (of hydrides, halides, three metallocenes and OsO4), ωB97M-V is off by a mean of 0.31 Å³ (3.6%), which passes the limit of 6% that was set beforehand, as do its trends. It had no case like this one, so this counts as unchecked."], "vertical_ionisation_energy_eV": {"ωB97M-V": 9.43, "PBE0-D3(BJ)": 9.05, "r²SCAN-D4": 8.82, "B2GP-PLYP-D3(BJ)": 9.47}, "Hartree–Fock_orbitals_[binding_eV,kinetic_eV,electrons]": [[10.8, 36.1, 2, "moved to the ionisation energy"], [11.7, 32.4, 2], [12.1, 28.0, 2], [12.1, 31.3, 2], [12.3, 24.5, 4], [12.6, 23.5, 2], [13.0, 25.1, 6], [13.4, 24.1, 2], [13.6, 30.7, 2], [13.9, 27.6, 6], [14.1, 28.1, 2], [14.6, 26.8, 4], [14.9, 26.0, 4], [15.2, 25.2, 4], [15.6, 23.9, 6], [16.2, 23.7, 6], [17.1, 24.7, 2], [18.8, 25.1, 2], [25.5, 33.0, 8], [26.6, 30.6, 4], [29.0, 16.7, 6], [30.0, 43.1, 2], [43.4, 40.3, 6], [70.8, 27.8, 2], [305.1, 435.9, 12], [422.8, 601.9, 2]], "BEB_cross_section_Å²": {"10 eV": 0.0784, "12 eV": 0.391, "15 eV": 3.27, "20 eV": 12.0, "30 eV": 24.3, "50 eV": 34.4, "70 eV": 36.5, "100 eV": 35.4, "200 eV": 27.8, "500 eV": 16.2, "1000 eV": 9.75}, "its_peak": {"eV": 74, "Å²": 36.5}, "BEB_rate_coefficient_for_Maxwellian_electrons_m³_per_s": {"kT = 2 eV": {"value": 5.1e-16, "with_the_methods'_highest_and_lowest_ionisation_energies": [5.1e-16, 5.9e-16]}, "kT = 3 eV": {"value": 5.2e-15, "with_the_methods'_highest_and_lowest_ionisation_energies": [5.2e-15, 5.6e-15]}, "kT = 5 eV": {"value": 4.1e-14, "with_the_methods'_highest_and_lowest_ionisation_energies": [4e-14, 4.2e-14]}, "kT = 10 eV": {"value": 2.4e-13, "with_the_methods'_highest_and_lowest_ionisation_energies": [2.4e-13, 2.4e-13]}}, "on_G₀W₀'s_levels": {"G₀W₀_levels_[binding_eV,kinetic_eV,electrons,make-up]": [[9.8, 37.3, 2, "42% N 2p, 34% C 2p"], [10.7, 33.9, 2, "54% C 2p"], [11.1, 32.2, 2, "57% C 2p"], [11.2, 27.7, 2, "44% C 2p, 36% Cl 3p"], [11.4, 25.3, 4, "77% Cl 3p"], [11.6, 24.0, 2, "83% Cl 3p"], [11.9, 26.1, 6, "60% Cl 3p"], [12.3, 24.3, 2, "66% Cl 3p"], [12.5, 30.7, 2, "32% C 2p, 22% N 2p"], [12.7, 28.5, 6, "58% Cl 3p"], [12.9, 26.6, 2, "55% Cl 3p"], [13.7, 27.4, 4, "57% C 2p, 38% H 1s"], [14.1, 26.3, 6, "57% C 2p, 36% H 1s"], [14.4, 24.7, 6, "56% C 2p, 32% H 1s"], [14.9, 23.5, 6, "55% C 2p, 30% H 1s"], [15.1, 25.0, 2, "49% C 2p, 26% H 1s"], [15.5, 24.8, 2, "51% C 2p"], [16.8, 25.3, 2, "34% N 2p, 28% C 2p"], [22.3, 33.8, 8, "51% C 2s, 37% H 1s"], [22.9, 33.8, 2, "45% C 2s, 31% H 1s"], [23.3, 29.2, 2, "47% C 2s, 31% H 1s"], [24.0, 16.4, 4, "90% Cl 3s"], [24.2, 19.4, 2, "78% Cl 3s"], [25.0, 39.6, 2, "46% N 2s"], [38.0, 40.2, 6, "96% Zr 4p"], [62.2, 27.8, 2, "96% Zr 4s", "DFT's"], [279.2, 435.5, 12, "99% C 1s", "DFT's"], [391.7, 601.3, 2, "100% N 1s", "DFT's"]], "BEB_cross_section_Å²": {"10 eV": 0.0239, "12 eV": 0.793, "15 eV": 5.63, "20 eV": 16.0, "30 eV": 29.9, "50 eV": 40.4, "70 eV": 42.2, "100 eV": 40.4, "200 eV": 31.3, "500 eV": 18.0, "1000 eV": 10.8}, "its_peak": {"eV": 70, "Å²": 42.2}, "BEB_rate_coefficient_for_Maxwellian_electrons_m³_per_s": {"kT = 2 eV": 8e-16, "kT = 3 eV": 7.6e-15, "kT = 5 eV": 5.5e-14, "kT = 10 eV": 3e-13}, "agreement": "Its first level, at 9.80 eV, is 4% above ωB97M-V's vertical ionisation energy. Its peak is 15% above that on Hartree–Fock's levels, and its rate at kT = 3 eV is 46% above theirs."}, "in_ωB97M-V": {"dipole_moment_D": 4.11, "mean_polarisability_Å³": 30.9}, "atoms_in_ωB97X-D3(BJ)_Å": "Zr 0.000 0.000 0.000; Cl -1.982 1.266 -0.138; Cl 0.565 -0.954 2.082; Cl 1.697 1.563 -0.357; C 1.477 0.104 -3.648; Si 1.482 -1.439 -2.600; C 1.272 -2.888 -3.768; C 3.086 -1.662 -1.671; N 0.169 -1.359 -1.427; Si -0.929 -2.689 -1.130; C -2.195 -2.117 0.143; C -1.917 -3.164 -2.639; C 0.004 -4.140 -0.420; H 1.661 1.017 -3.065; H 2.260 0.032 -4.421; H 0.508 0.212 -4.161; H 0.410 -2.754 -4.437; H 2.175 -2.937 -4.399; H 1.175 -3.858 -3.259; H 3.288 -0.823 -0.989; H 3.933 -1.738 -2.372; H 3.056 -2.588 -1.074; H -2.961 -1.465 -0.299; H -1.835 -1.656 1.077; H -2.694 -3.043 0.474; H -1.346 -3.777 -3.349; H -2.798 -3.747 -2.324; H -2.280 -2.267 -3.166; H 0.477 -3.852 0.532; H -0.678 -4.984 -0.221; H 0.793 -4.498 -1.097", "run_times": ["ωB97X-D3(BJ) relaxations of a neutral species, with its vibrations, and its single points in four functionals and with spin–orbit coupling, and its ions at that structure, its Hartree–Fock orbitals and its dipole in small fields, in PySCF (31 atoms): 5,486 s on 16 vCPUs (Intel Xeon).", "ωB97X-D3(BJ) single points of a neutral and its cation, with the neutral's Hartree–Fock orbitals and G0W0 levels, in PySCF (31 atoms): 990 s on 32 vCPUs (AMD EPYC)."]}